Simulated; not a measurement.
{"formula": "Ca3Pt3Tl2Pb", "space_group": "Amm2", "property": "orbital make-up of the electronic states", "method": {"name": "r²SCAN, with Löwdin's projections of the states", "program": "our DFT code", "known_error": "In our tests on 61 crystals, our DFT code and VASP agreed within 0.05 eV on a centre and 1 point on a share nine times in ten, but another choice of orbitals often changes a share by 10 to 60% of itself, and typically moves a centre by 0.1 eV, or by 0.3 for an early metal's d and 0.7 for a metal's p."}, "notes": ["Our DFT code projects the states on free atoms' orbitals, made orthogonal by Löwdin's method, and our own script averages over energy, so counts and shares are approximate.", "A shell's centre is the mean energy of the middle 80% of its filled states, over all its element's atoms, and its marks are the means around their 10% and 90% points. Its count includes its share of the bonds, so a formally empty shell has one too.", "Energies are from the Fermi level, and states are counted down to −12 eV, or −17 for Tl 6s, Tl 6p, Pb 6s and Pb 6p. A shell may have gaps between its marks, so its centre is a mean and needn't be a level. Weight in a distant band can pull a mark far out, and the centre too.", "Densities of states are of both spins, and are converged to about 5%, except beside narrow peaks and in dips. Those at the Fermi level are averaged over about 0.1 eV, so beside a steep edge they take in its tail.", "The rest of the states lies in shells that aren't named, such as most elements' outer s, or in no orbital, as between the atoms. Most metals' empty p shells aren't projected on, so their neighbours' counts and shares take in part of that weight.", "The empty d shell of Ca is projected on for the shares, and not for the counts.", "The d shell of Ca is wide enough to take in part of the neighbours' states, so its weight at the Fermi level can be too high.", "These states are calculated without spin–orbit coupling, which would split Pb 6p, Pt 5d and Tl 6p."], "structure": {"cell": {"a": 4.023, "b": 13.435, "c": 7.679}, "sites": [["Ca", "2a", 0, 0, 0], ["Ca", "4d", 0, 0.2032, 0.3986], ["Pt", "2a", 0, 0, 0.5993], ["Pt", "4e", 0.5, 0.165, 0.1028], ["Tl", "4e", 0.5, 0.1331, 0.7305], ["Pb", "2b", 0.5, 0, 0.339]], "relaxed_in": "r²SCAN", "starting_structure": "a calculated one from the Open Quantum Materials Database"}, "values": {"filled_shells": {"Pt 5d": {"electrons_per_atom": 9.3, "centre_eV": -2.91, "lower_mark_eV": -3.9, "upper_mark_eV": -2.0}, "Tl 6s": {"electrons_per_atom": 1.6, "centre_eV": -6.74, "lower_mark_eV": -8.3, "upper_mark_eV": -1.8}, "Tl 6p": {"electrons_per_atom": 2.3, "centre_eV": -2.62, "lower_mark_eV": -5.6, "upper_mark_eV": -0.3}, "Pb 6s": {"electrons_per_atom": 1.7, "centre_eV": -8.86, "lower_mark_eV": -10.1, "upper_mark_eV": -2.9}, "Pb 6p": {"electrons_per_atom": 2.9, "centre_eV": -2.88, "lower_mark_eV": -5.3, "upper_mark_eV": -0.3}}, "states_at_the_fermi_level_per_eV_per_atom": 0.4, "mean_states_per_eV_per_atom_in_ranges_from_the_fermi_level": {"−1.5 to 0 eV": 0.38, "−0.3 to 0 eV": 0.46, "0 to 0.3 eV": 0.39, "0 to 1.5 eV": 0.44}, "shares_at_the_fermi_level_percent": {"Tl 6p": 31, "Ca 3d": 20, "Pb 6p": 17, "Pt 5d": 16, "Tl 6s": 2, "Pb 6s": 1, "the rest": 12}, "states_at_the_fermi_level_per_eV_per_atom_of_its_element": {"Ca 3d": 0.24, "Pt 5d": 0.2, "Tl 6s": 0.045, "Tl 6p": 0.56, "Pb 6s": 0.041, "Pb 6p": 0.62}}, "ground_state": {"method": "r²SCAN", "program": "our DFT code", "energy_above_hull_meV_per_atom": 2, "magnetic_order": "none"}, "notes_on_the_results": {"notes": ["Within 1.5 eV of the Fermi level the density of states, per eV and atom and averaged over about 0.1 eV, is highest (0.61) at +0.70 eV. Within 1.5 eV of the Fermi level it is lowest (0.28) at +1.45 eV."]}, "run_times": {"this_property": ["Our DFT code, r²SCAN single point with density of states, 2 runs (9 atoms, 324 k-points, 1,600-point k-mesh for the density of states): 67 to 68 s each on 16 vCPUs (Intel Xeon).", "Of these, the runs added for the analysis of the shells (methods run: r²SCAN) used 18 vCPU-minutes.", "Of these, the runs added for the analysis of the Fermi level (methods run: r²SCAN) used 18 vCPU-minutes.", "A calculation may also rest on runs that weren't added for it."]}}